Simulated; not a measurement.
{"material": "amorphous As₃₃Ga₁₂Se₃₁Te₂₄", "nominal_atomic_percent": {"As": 33.0, "Ga": 12.0, "Se": 31.0, "Te": 24.0}, "how_its_cells_were_made": "A learned potential (a NEP) cooled 6 melts of about 100 atoms (starting temperature 1200 K) at 0.7 K/ps, under 0.3 GPa, and another, PET-MAD, annealed them. VASP, in r²SCAN+rVV10 without spin, then relaxed each glass's atoms and volume at 0 K. The melts were cooled under a load, which was chosen to bring six trial glasses near their measured densities. So fast a quench leaves more disorder than a real glass has, and the composition may really crystallise or unmix.", "cell": "Number 2 of 6. One cell's values scatter about the glass's.", "atoms_in_the_cell": {"As": 34, "Ga": 12, "Se": 32, "Te": 25}, "structure": {"method": "A learned potential's quench, last relaxed in r²SCAN+rVV10 by our DFT code.", "cubic_cell_side_angstrom": 14.549, "positions_angstrom": {"As": [[6.17, 7.57, 2.4], [3.61, 9.09, 7.24], [8.48, 8.56, 9.61], [6.79, 7.42, 14.5], [1.0, 8.42, 0.57], [4.85, 11.32, 5.11], [6.95, 7.76, 11.44], [13.99, 5.05, 0.61], [4.62, 0.79, 10.92], [12.6, 11.89, 11.72], [12.05, 0.65, 5.6], [4.67, 13.78, 5.54], [6.74, 14.16, 11.53], [9.47, 5.91, 1.65], [0.22, 2.7, 0.64], [2.09, 3.33, 3.42], [14.24, 9.7, 13.43], [3.77, 13.0, 2.16], [13.45, 9.73, 6.04], [9.04, 6.24, 8.9], [1.27, 0.7, 6.93], [2.35, 8.74, 4.26], [5.7, 1.54, 1.87], [12.36, 9.13, 8.21], [3.25, 13.87, 7.62], [4.98, 1.41, 14.02], [1.58, 3.05, 13.14], [2.5, 10.78, 5.73], [2.85, 12.09, 13.03], [3.34, 3.15, 5.66], [10.99, 11.1, 13.59], [4.94, 5.68, 9.38], [12.94, 12.89, 5.82], [12.88, 5.0, 7.45]], "Ga": [[7.24, 4.35, 6.46], [9.93, 14.42, 12.63], [13.21, 4.68, 11.35], [13.02, 13.67, 0.51], [4.37, 9.78, 0.54], [12.74, 2.44, 13.79], [10.99, 7.52, 12.51], [1.76, 4.1, 8.75], [9.93, 2.57, 7.43], [8.88, 1.51, 4.09], [14.52, 6.51, 3.5], [6.93, 0.74, 7.75]], "Se": [[5.11, 11.4, 13.48], [2.69, 5.14, 6.81], [11.8, 3.3, 8.68], [13.29, 2.32, 11.49], [10.25, 0.21, 7.19], [14.35, 0.02, 2.34], [3.28, 4.48, 10.58], [10.91, 0.37, 3.54], [7.39, 0.05, 5.46], [11.22, 0.74, 14.55], [12.04, 11.61, 1.12], [13.77, 8.38, 2.2], [7.7, 2.93, 8.46], [7.29, 6.61, 7.19], [3.1, 14.53, 3.95], [8.27, 7.09, 3.45], [10.24, 9.28, 11.01], [14.34, 5.65, 9.28], [14.41, 13.39, 7.66], [2.12, 5.65, 2.84], [8.19, 1.47, 12.05], [10.9, 5.49, 11.25], [0.66, 5.31, 12.81], [6.71, 5.39, 11.07], [13.37, 7.83, 12.24], [2.15, 10.4, 1.33], [4.34, 7.84, 5.21], [4.55, 1.22, 8.45], [6.11, 9.95, 2.21], [11.78, 4.62, 14.35], [9.0, 12.38, 13.48], [0.94, 1.86, 8.98]], "Te": [[9.55, 3.85, 5.18], [10.99, 7.03, 7.2], [3.36, 12.96, 10.53], [1.07, 10.84, 9.49], [1.85, 9.65, 11.83], [12.81, 4.56, 3.32], [14.45, 2.96, 4.85], [2.84, 0.02, 0.21], [4.73, 8.29, 10.13], [10.54, 11.02, 7.89], [11.34, 13.78, 10.51], [7.7, 13.34, 9.23], [14.49, 12.46, 3.75], [7.52, 4.92, 0.1], [11.59, 9.57, 4.16], [9.3, 9.87, 5.73], [5.62, 10.69, 7.6], [9.99, 8.13, 0.34], [0.44, 7.53, 5.95], [3.87, 3.77, 14.35], [6.3, 13.56, 1.98], [14.37, 13.46, 12.83], [8.26, 1.92, 1.57], [4.19, 7.36, 14.07], [5.58, 3.84, 4.55]]}}, "density": {"method": "The volume that VASP's r²SCAN+rVV10 gave after the learned potential's quench.", "known_error": "It was about 4% under the measured density in 32 chalcogenide glasses and films.", "g_per_cm3": 4.91}, "thermal_conductivity": {"method": "Calculated by the harmonic theory of Allen and Feldman, in r²SCAN+rVV10 without spin, by our plane-wave PAW DFT code. That relaxed the cell's atoms again at its volume, to 0.003 eV/Å, and found its force constants by perturbation theory, at 420 eV and Γ. They were interpolated to 4×4×4 wavevectors. The long-ranged forces of the Born charges are left out in this cell, where the filled and empty levels at that k-point, which may be a defect's, lie within 0.5 eV, and the levels there are smeared by 0.05 eV. A mode's diffusivity sums its couplings to the others by the heat flux, and we gave that sum's delta function a Gaussian's standard deviation of 0.34 meV, which is four spacings of the lower half of the modes. The modes have Bose–Einstein statistics, and the structure is frozen at every temperature. Anharmonicity, the long free paths of sound waves, any electrons' heat and a film's interfaces are left out.", "known_error": "It usually reads low, and it failed its check on changes. For about 35 chalcogenide glasses and films at room temperature, it gave a median of about 0.75 of the measured value, and 0.6 to 1.15 for eight in ten. Most bulk selenides read about 0.7, as did Ge₂Sb₂Te₅, the best-measured film, while one laboratory's films and two Te-rich glasses mostly read high. It followed the changes among bulk Ge–Ga–Se glasses, but among like tellurides it did worse than assuming none. Other temperatures are unchecked, and many such glasses soften or crystallise below 600 K.", "at_300_k_w_per_m_k": 0.148, "along_x_y_and_z_at_300_k_w_per_m_k": [0.165, 0.132, 0.148], "by_temperature_w_per_m_k": {"100 K": 0.136, "150 K": 0.143, "200 K": 0.146, "250 K": 0.148, "300 K": 0.148, "400 K": 0.149, "500 K": 0.15, "600 K": 0.15}}, "run_times": ["r²SCAN+rVV10 relaxation, perturbation theory and Allen–Feldman sums in our DFT code (103 atoms): 3,891 s on 16 vCPUs (AMD EPYC)."]}